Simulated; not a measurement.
{"formula": "MgScMoO4", "space_group": "Imma", "property": "magnetic ground state among collinear orders", "method": {"name": "r²SCAN+U (U = 2.7 eV on Mo)", "program": "dft", "known_error": "On oxides and halides with a U in our tests, it told rightly whether a magnet has a net moment or is an antiferromagnet in 158 of 184, missed measured ordered moments by 0.3 μB on average, and gave an order to 10 of 11 that really have none. Its competing phases and elements may have used any of our builds. Put on one zero, their energies agreed within 0.13 meV per atom in nine of ten, but about one magnetic run in fifty ended in another state."}, "notes": ["The moments are spins alone, and a site's is that within a sphere whose radius is about 0.4 of its atom's shortest bond. That holds only a third to three quarters of a 4d or 5d ion's spin.", "A label such as O1 counts that element's sites, in the structure's order.", "The gap in r²SCAN+U may be too narrow, but a U on Mo or W can also open a gap in a crystal that is really a metal."], "caution": "Some of these results are doubtful; see the notes after them.", "values": {"magnetic_order": "antiferromagnetic", "kind_of_order_is_decided_in_this_method": true, "net_moment_μB_per_formula_unit": 0.0, "site_moments_μB": {"Mo": [1.72, -1.72], "O1": [0.03, -0.03]}, "list_of_orders": [{"order": "the ground state's order (spins opposed in all of the Mo–Mo pairs at 3.13 Å, none at 5.34 Å, all at 6.19 Å and none at 6.21 Å)", "energy_meV_per_magnetic_atom": -106}, {"order": "spins opposed in all of the Mo–Mo pairs at 3.13 Å, half at 5.34 Å, half at 6.19 Å and all at 6.21 Å", "energy_meV_per_magnetic_atom": -104}, {"order": "spins opposed in all of the Mo–Mo pairs at 3.13 Å, all at 5.34 Å, none at 6.19 Å and none at 6.21 Å", "energy_meV_per_magnetic_atom": -102}, {"order": "spins opposed in half of the Mo–Mo pairs at 3.13 Å, half at 5.34 Å, half at 6.19 Å and none at 6.21 Å", "energy_meV_per_magnetic_atom": -57}, {"order": "parallel spins", "energy_meV_per_magnetic_atom": 0}]}, "structure": {"cell": {"a": 6.264, "b": 6.068, "c": 8.817}, "sites": [["Mg", "4e", 0, 0.25, 0.625], ["Sc", "4c", 0.25, 0.25, 0.25], ["Mo", "4a", 0, 0, 0], ["O", "8h", 0, 0.0165, 0.2424], ["O", "8i", 0.2418, 0.25, 0.0098]], "relaxed_in": "r²SCAN+U (U = 2.7 eV on Mo)", "starting_structure": "a calculated one from the Alexandria database"}, "ground_state": {"method": "r²SCAN+U", "program": "dft", "energy_above_hull_meV_per_atom": 13}, "notes_on_the_results": {"notes": ["By their coarse meshes of k-points, the list's energies can be several meV off.", "Spins are opposed in all of the Mo–Mo pairs at 3.03 Å. The spins form alternating (010) layers, 3.0 Å apart.", "This is the lowest state found from 11 collinear starts. The list's distances and energies, per Mo, are from rougher runs with fewer k-points, on the structure relaxed from parallel spins. With the two compared states relaxed and with the full k-points, this state lies 145 meV per Mo below parallel spins. The list leaves out further states, from −56 up.", "A U works against bonds between atoms of Mo or W, and favours moments in their place. In our tests the U stretched the Mo–Mo pairs of four halides 0.6 to 0.7 Å beyond their measured lengths, which r²SCAN alone missed by 0.2 to 0.3. It stretched two other crystals' by 0.2, and left several as they were. In this crystal, atoms of Mo or W have moments, and their polyhedra share edges or faces. Not all such neighbours really bond. But if these do, their moments, their couplings and the gap may be false, and a form with shorter bonds may be more stable. An oxide may also seem much more stable than it is: of 36 with such moments, the U lowered the energy above the hull in 28, and by over 100 meV per atom in 11."]}}